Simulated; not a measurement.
{"formula": "Sr3Ca13", "space_group": "Amm2", "property": "electric field gradients and quadrupole couplings", "method": {"name": "r²SCAN", "program": "dft", "known_error": "In our tests on 74 crystals, 83 quadrupole couplings of various elements lay typically 10% from the measured ones, and within 25% four times in five, though small ones can be far off."}, "notes": ["The gradients are for atoms at rest. Vzz is the tensor's principal value of largest size. A coupling is the size of eQVzz/h, for the isotope's tabulated quadrupole moment Q (Stone, IAEA, INDC(NDS)-0833, 2021). A site's number counts its element's sites in the structure's order."], "caution": "Some of these results are doubtful; see the notes after them.", "structure": {"cell": {"a": 11.247, "b": 11.372, "c": 11.374}, "sites": [["Sr", "2a", 0, 0, 0], ["Sr", "4c", 0.2535, 0, 0.2562], ["Ca", "2a", 0, 0, 0.5088], ["Ca", "2b", 0.5, 0, 0.5091], ["Ca", "2b", 0.5, 0, 0.9989], ["Ca", "4c", 0.2527, 0, 0.7516], ["Ca", "4d", 0, 0.2455, 0.7536], ["Ca", "4e", 0.5, 0.2446, 0.7541], ["Ca", "8f", 0.2536, 0.2476, 0.5043]], "relaxed_in": "r²SCAN", "starting_structure": "a calculated one from the Alexandria database"}, "values": {"sites": {"Sr1": {"Vzz_1e21_V_per_m2": -0.35, "asymmetry": 0.39, "isotope": "87Sr", "quadrupole_coupling_size_MHz": 2.59, "highest_NQR_line_MHz": 0.427}, "Sr2": {"Vzz_1e21_V_per_m2": 0.38, "asymmetry": 0.69, "isotope": "87Sr", "quadrupole_coupling_size_MHz": 2.8, "highest_NQR_line_MHz": 0.448}, "Ca1": {"Vzz_1e21_V_per_m2": 0.12, "asymmetry": 0.54, "Vzz_axis": "along a", "isotope": "43Ca", "quadrupole_coupling_size_MHz": 0.116, "highest_NQR_line_MHz": 0.024}, "Ca2": {"Vzz_1e21_V_per_m2": -0.08, "asymmetry": 0.83, "Vzz_axis": "along b", "isotope": "43Ca", "quadrupole_coupling_size_MHz": 0.083, "highest_NQR_line_MHz": 0.016}, "Ca3": {"Vzz_1e21_V_per_m2": 0.06, "asymmetry": 0.3, "Vzz_axis": "along c", "isotope": "43Ca", "quadrupole_coupling_size_MHz": 0.063, "highest_NQR_line_MHz": 0.013}, "Ca4": {"Vzz_1e21_V_per_m2": 0.11, "asymmetry": 0.02, "Vzz_axis": "towards a neighbouring Ca", "isotope": "43Ca", "quadrupole_coupling_size_MHz": 0.104, "highest_NQR_line_MHz": 0.022}, "Ca5": {"Vzz_1e21_V_per_m2": 0.35, "asymmetry": 0.17, "Vzz_axis": "towards a neighbouring Sr", "isotope": "43Ca", "quadrupole_coupling_size_MHz": 0.348, "highest_NQR_line_MHz": 0.074}, "Ca6": {"Vzz_1e21_V_per_m2": -0.22, "asymmetry": 0.48, "Vzz_axis": "at 12° to its shortest bond (to Ca)", "isotope": "43Ca", "quadrupole_coupling_size_MHz": 0.219, "highest_NQR_line_MHz": 0.046}, "Ca7": {"Vzz_1e21_V_per_m2": 0.44, "asymmetry": 0.68, "Vzz_axis": "towards a neighbouring Sr", "isotope": "43Ca", "quadrupole_coupling_size_MHz": 0.431, "highest_NQR_line_MHz": 0.088}}}, "ground_state": {"method": "r²SCAN", "program": "dft", "energy_above_hull_meV_per_atom": 15, "magnetic_order": "none"}, "notes_on_the_results": {"notes": ["At Ca1, a coarser mesh of k-points changes the gradient by 14%.", "At Ca2, a coarser mesh of k-points changes the gradient by 45%.", "At Ca3, a coarser mesh of k-points changes the gradient by 33%.", "At Ca4, a coarser mesh of k-points changes the gradient by 8%.", "At Ca6, a coarser mesh of k-points changes the gradient by 15%.", "At Ca7, a coarser mesh of k-points changes the gradient by 5%.", "At Sr1 and Sr2, a coarser mesh of k-points may change the gradient by up to a quarter, or by 0.04 × 10²¹ V/m² where it is small.", "Where the asymmetry is near 1, Vzz's sign and axis say little."]}, "run_times": {"this_property": ["r²SCAN single point with electric field gradients, 2 runs (16 atoms): 23 s (144 k-points) and 33 s (256 k-points) on 16 vCPUs (AMD EPYC)."]}}